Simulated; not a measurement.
{"material": "P6₃/mmc VP(10-10) on Fd-3m TiW(100) [bcc (100)]", "family": "joints between two conductors", "design": {"substrate": "TiW", "film": "VP", "fit": 1}, "method": "One abrupt interface between two stoichiometric slabs in vacuum, at 0 K, with the film strained to the substrate. Indices are on the axes of each space group's standard setting. Each crystal was relaxed beforehand in r²SCAN+rVV10 in VASP. The learned potential PET-MAD ranked its faces and endings, and with D3 chose the arrangement, and but for magnetic metals and some other magnets set the film's thinning and inner displacements and each slab's far face, which DFT holds as they are. r²SCAN+rVV10 in our DFT code (PAW, 480 eV, dipole correction) relaxed up to 6 Å on each side of the interface, and the same atoms of each slab alone, for up to three pairs of endings. The values are those of the pair with the highest work of separation less the cost of its two cuts, which is the potential's less what the bare slabs gain in DFT.", "check_against_measurements": {"summary": "The works were compared with published values for 30 pairs. The 6 pairs of solid elements, whose values rest on estimated surface energies, were 0.27 J/m² off (root mean square), but the 24 of a metal on a carbide, nitride or boride, mostly measured as liquid drops and then raised by 28% (the median by which the solid metals' calculated surface energies exceed their liquids' measured surface tensions), were 1.3 J/m² too high on average, and their differences hardly beat predicting none (1.15 against 1.26 J/m²). The work functions of 41 faces, nearly all of elements, were 0.31 eV off, and 0.11 eV too low on average. Works between other compounds, and the distance, are unchecked. About a fifth of the library was added after this comparison: most of its magnets, ordered alloys and semimetals, every crystal of over 24 atoms, and those with Pr, Nd or a noble gas.", "properties": {"work of separation": {"bar": "missed, with an error in a change of 1.18 J/m², against a bar of 0.45 and 1.44 for predicting no change", "least_change_taken_as_resolved": "1.45 J/m²"}, "contact potential": {"bar": "missed, with an error in a change of 0.41 eV, against a bar of 0.30 and 0.82 for predicting no change", "least_change_taken_as_resolved": "0.45 eV"}}}, "warnings": ["TiW is a small ordered cell, which stands for a crystal whose mixed atoms are usually disordered.", "Nothing tests how far the two crystals would react in time, or whether this interface could be grown. Other faces, endings or oxygen contents can give very different values."], "caution": "Some of these results are doubtful; see the notes after them.", "substrate": {"formula": "TiW", "space_group": "Fd-3m", "lattice_lengths_A": [6.341, 6.341, 6.341], "face": "(100)", "cells_in_the_ending": 1, "outer_planes_before_relaxing": "TiW, TiW at 1.6 Å", "on_the_relaxed_bare_face": "each element's outermost atom lies at a depth of 0.0 Å for Ti and 0.2 Å for W", "bare_work_function_eV": 3.83}, "film": {"formula": "VP", "space_group": "P6_3/mmc", "lattice_lengths_A": [3.137, 3.137, 6.195], "face": "(10-10)", "cells_in_the_ending": 1, "outer_planes_before_relaxing": "P, V₂ at 0.9 Å, P at 1.8 Å, P at 2.7 Å", "on_the_relaxed_bare_face": "each element's outermost atom lies at a depth of 0.0 Å for P and 1.0 Å for V", "note": "The lattice lengths are the unstrained crystal's, and the bare levels the strained film's.", "bare_work_function_eV": 4.86}, "fit": "2 cells of VP(10-10) on 2 of TiW(100), with [1-210] along [001], in 40.2 Å² and 72 atoms; the film is strained by +2.4% and +1.1% in the plane and −1.6% along its normal", "values": {"work_of_separation_J_per_m2": 3.97, "shortest_distance_across_A": 2.35, "contact_potential_eV": 1.03}, "standard_errors": {}, "definitions": {"work_of_separation_J_per_m2": "The energy to part the interface into two relaxed slabs, with the film still strained.", "shortest_distance_across_A": "The shortest distance between an atom of the substrate and one of the film.", "contact_potential_eV": "The film's work function less the substrate's, on the bare faces that join."}, "search": ["the learned potential PET-MAD, with D3's dispersion, relaxed 32 placings, and has a work of separation of 4.65 J/m² for this one", "TiW ends, before relaxing and in one cell of its face, in TiW, TiW at 1.6 Å", "VP ends, before relaxing and in one cell of its face, in P, V₂ at 0.9 Å, P at 1.8 Å, P at 2.7 Å", "TiW's indices are on its ordered cell's axes, and its (100) is the (100) face of its parent bcc"], "other_endings": [], "bonding": "shortest distance across 2.35 Å (P–W, the film's atom first); contacts within 1.17 times their covalent radii and 0.7 Å of both atoms' shortest: P–W 14.9 per nm² at 2.35–2.90 Å, P–Ti 14.9 per nm² at 2.39–2.67 Å, V–Ti 14.9 per nm² at 2.77–3.24 Å, V–W 9.9 per nm² at 2.86–2.95 Å", "structure": {"cell_A": [[4.484, 4.484, 0.0], [-4.484, 4.484, 0.0], [0.0, 0.0, 38.4]], "symbols": "Ti W Ti W Ti W Ti W Ti W Ti W Ti W Ti W Ti W Ti W Ti W Ti W Ti W Ti W Ti W Ti W P V V P P V V P P V V P P V V P P V V P P V V P P V V P P V V P P V V P P V V P", "substrate_atoms": 32, "positions_from_the_learned_potential_A": [[-2.24, 4.48, 6.76], [-0.0, 2.24, 7.01], [-2.24, 6.72, 8.34], [0.0, 8.97, 8.36], [-0.0, 2.24, 9.93], [-2.24, 4.48, 9.97], [0.0, 0.0, 11.54], [2.24, 2.24, 11.54], [-2.24, 4.49, 13.11], [0.0, 2.24, 13.11], [-2.24, 6.72, 14.72], [-0.0, 0.0, 14.7], [0.04, 2.22, 16.23], [-2.28, 4.53, 16.28], [-4.33, 4.34, 18.29], [-2.21, 6.67, 18.11], [2.25, 4.48, 6.76], [-0.0, 6.73, 7.01], [2.24, 6.72, 8.34], [0.0, 4.48, 8.36], [-0.0, 6.73, 9.93], [2.24, 4.48, 9.97], [-0.0, 4.48, 11.54], [2.24, 6.73, 11.54], [2.24, 4.48, 13.11], [-0.01, 6.73, 13.11], [-2.25, 2.26, 14.68], [-0.01, 4.5, 14.69], [-0.05, 6.79, 16.29], [2.25, 4.48, 16.2], [-0.1, 4.59, 17.8], [-2.25, 2.3, 17.69], [-3.77, 3.8, 31.64], [0.8, 1.47, 30.61], [-1.62, 3.88, 30.61], [-1.53, 1.56, 29.99], [-2.65, 4.92, 28.86], [-0.43, 0.45, 28.07], [-2.63, 2.65, 28.07], [1.83, 4.92, 27.2], [-3.77, 3.8, 26.29], [0.71, 1.56, 25.41], [-1.53, 3.8, 25.41], [-1.53, 1.55, 24.54], [-2.65, 4.92, 23.62], [-0.4, 0.42, 22.77], [-2.65, 2.68, 22.78], [1.78, 4.98, 21.89], [-3.73, 3.75, 20.88], [0.79, 1.49, 20.48], [-1.55, 3.79, 20.03], [2.13, 4.6, 18.66], [-1.53, 6.04, 31.64], [3.04, 3.71, 30.61], [0.63, 6.12, 30.61], [0.71, 3.8, 29.99], [-0.41, 7.16, 28.86], [1.81, 2.7, 28.07], [-0.39, 4.9, 28.07], [-0.41, 2.68, 27.2], [-1.53, 6.04, 26.29], [2.95, 3.8, 25.41], [0.71, 6.04, 25.41], [0.71, 3.8, 24.54], [-0.41, 7.16, 23.62], [1.84, 2.67, 22.77], [-0.41, 4.92, 22.8], [-0.46, 2.73, 21.91], [-1.46, 5.97, 20.85], [3.01, 3.72, 20.47], [0.71, 6.06, 19.99], [-0.11, 2.37, 18.68]], "relaxed_positions_A": [[-2.24, 4.48, 6.76], [-0.0, 2.24, 7.01], [-2.24, 6.72, 8.34], [0.0, 8.97, 8.36], [-0.0, 2.24, 9.93], [-2.24, 4.48, 9.97], [0.0, 0.0, 11.54], [2.24, 2.24, 11.54], [-2.23, 4.49, 13.12], [0.01, 2.24, 13.11], [-2.23, 6.7, 14.72], [0.02, -0.01, 14.7], [0.06, 2.19, 16.25], [-2.25, 4.5, 16.3], [-4.29, 4.3, 18.36], [-2.2, 6.67, 18.12], [2.25, 4.48, 6.76], [-0.0, 6.73, 7.01], [2.24, 6.72, 8.34], [0.0, 4.48, 8.36], [-0.0, 6.73, 9.93], [2.24, 4.48, 9.97], [0.0, 4.48, 11.54], [2.24, 6.73, 11.54], [2.24, 4.47, 13.13], [0.0, 6.72, 13.11], [-2.23, 2.25, 14.69], [0.0, 4.49, 14.71], [-0.03, 6.78, 16.32], [2.27, 4.46, 16.2], [-0.09, 4.57, 17.82], [-2.25, 2.29, 17.7], [-3.81, 3.84, 31.69], [0.76, 1.51, 30.66], [-1.65, 3.92, 30.66], [-1.57, 1.59, 30.04], [-2.69, 4.96, 28.91], [-0.47, 0.49, 28.11], [-2.67, 2.69, 28.11], [1.79, 4.96, 27.24], [-3.81, 3.84, 26.34], [0.67, 1.59, 25.46], [-1.57, 3.84, 25.46], [-1.57, 1.59, 24.58], [-2.69, 4.96, 23.67], [-0.43, 0.45, 22.8], [-2.69, 2.72, 22.82], [1.74, 5.01, 21.93], [-3.75, 3.77, 20.92], [0.75, 1.53, 20.53], [-1.57, 3.83, 20.06], [2.15, 4.6, 18.66], [-1.57, 6.08, 31.69], [3.0, 3.75, 30.66], [0.59, 6.16, 30.66], [0.67, 3.84, 30.04], [-0.45, 7.2, 28.91], [1.77, 2.74, 28.11], [-0.43, 4.94, 28.11], [-0.45, 2.71, 27.24], [-1.57, 6.08, 26.34], [2.91, 3.84, 25.46], [0.67, 6.08, 25.46], [0.67, 3.84, 24.58], [-0.45, 7.19, 23.67], [1.8, 2.71, 22.82], [-0.45, 4.96, 22.83], [-0.5, 2.76, 21.95], [-1.49, 6.01, 20.85], [2.97, 3.77, 20.51], [0.67, 6.1, 20.0], [-0.12, 2.34, 18.7]], "largest_force_eV_per_A": 0.027}, "notes_on_the_results": {"warnings": ["The joined cell has rearranged, moving an atom of P in VP by 1.8 Å, and another search could end elsewhere.", "The crystals have begun to react or mix, and the values include that. These atoms have lost at least half of their shortest bonds to their own crystal, and are bonded to the other: 2 P of VP (from V to W)."]}, "run_times": ["structure search with the learned potential PET-MAD and D3 (72 atoms): 199 s on 16 vCPUs (AMD EPYC).", "r²SCAN+rVV10 relaxation of a slab in our DFT code, 3 runs (32 to 72 atoms): 99 to 474 s each on 16 vCPUs (Intel Xeon).", "r²SCAN+rVV10 single point of a slab in our DFT code, 3 runs (32 to 72 atoms): 46 to 302 s each on 16 vCPUs (Intel Xeon)."]}